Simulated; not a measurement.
{"formula": "Cs2VH4F10", "space_group": "P2_1/c", "property": "Bader charges", "method": {"name": "r²SCAN+U (U = 1 eV on V), with Bader's analysis of the density", "program": "our DFT code", "known_error": "In our tests on over 100 crystals, our DFT code's and VASP's mean charges of an element differed by 0.01 e in the median, and by about 0.3 e at most, in perchlorates, where our DFT code's match a calculation with all the electrons."}, "notes": ["Sites are numbered by element in the order of the structure's list, and are given only where an element's atoms differ by 0.05 e or more.", "A Bader charge is not an oxidation state: in a salt it's usually smaller, and in an alloy it also counts how the atoms share the space.", "Our own script averages the atoms' charges, and gives any maximum of the density on a bond between two like atoms of a non-metal or metalloid to those atoms.", "The remaining notes are on the crystal's structure and ground state.", "In our tests on five chlorides and bromides, the gap in r²SCAN with a U was up to 1.5 eV too narrow. We have tested no fluoride, whose gap may be several eV too narrow.", "r²SCAN+U can choose the wrong magnetic order, or give one to a crystal that really has none.", "A U can give moments to a compound with one d electron that really has none, as it does the metal SrVO₃, and VO₂, whose ions really pair."], "caution": "The crystal's structure or ground state is in some doubt; see the notes after the results.", "structure": {"cell": {"a": 7.626, "b": 7.054, "c": 10.404, "beta": 116.34}, "sites": [["Cs", "4e", 0.3618, 0.2188, 0.8336], ["V", "2a", 0, 0, 0], ["H", "4e", 0.1765, 0.5989, 1.0017], ["H", "4e", 0.2221, 0.7049, 0.7695], ["F", "4e", 0.0252, 0.7497, 0.4485], ["F", "4e", 0.051, 0.5809, 0.6861], ["F", "4e", 0.257, 0.0365, 0.0599], ["F", "4e", 0.2811, 0.5073, 0.0362], ["F", "4e", 0.3422, 0.7253, 0.3202]], "relaxed_in": "r²SCAN+U (U = 1 eV on V)", "starting_structure": "a guess, made by putting other elements into another crystal's structure, and relaxing or resizing it with learned potentials"}, "values": {"mean_charges_e": {"Cs": 0.96, "V": 2.44, "H": 0.75, "F": -0.74}, "charges_of_unlike_sites_e": {"F1": -0.72, "F2": -0.72, "F3": -0.66, "F4": -0.79, "F5": -0.79}, "mean_basin_volumes_Å3": {"Cs": 34.8, "V": 6.4, "H": 1.0, "F": 16.7}}, "ground_state": {"method": "r²SCAN+U", "program": "our DFT code", "energy_above_hull_meV_per_atom": 0, "magnetic_order": "ferromagnetic", "kind_of_order_is_decided_in_this_method": false}, "notes_on_the_results": {"notes": ["The remaining notes are on the crystal's structure and ground state.", "The magnetic order is undecided, since the lowest states are too close to rank with confidence."]}, "run_times": {"this_property": ["Our DFT code, r²SCAN+U single point with Bader charges (34 atoms, 100 k-points, spin-polarised): 1.9 min on 16 vCPUs (Intel Xeon)."]}}